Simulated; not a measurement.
{"formula": "Ho2SbO2", "space_group": "I4/mmm", "property": "surface energy and work function", "of": {"face": "(0 0 1)", "terminations": ["Ho, with 2 O at 1.11 Å beneath it as cut", "Sb, with Ho at 2.19 Å beneath it as cut"]}, "method": {"name": "r²SCAN on a slab", "program": "our DFT code", "known_error": "In our r²SCAN tests, work functions were 0.2 eV too low on average and up to 0.7 (37 faces of 16 crystals), and five elements' mean surface energies within 21% of measurement; compounds' are untested."}, "notes": ["The surface stress is rough: in our test on one face of a metal, it went from 0.8 to 1.9 N/m with the mesh and the thickness.", "The cut breaks 27.6 Ho–Sb (3.48 Å) bonds per nm², for the two new faces together.", "The slab's two sides differ, so its energy and stress are their means, and any pair of numbers is in the order of the terminations.", "The slab is bare and stoichiometric. A learned potential (PET-OMat) chose its cut and starting positions, from which r²SCAN relaxed it, with its middle held. A reconstruction may have been missed, and no other thickness was tried.", "The values leave out spin–orbit coupling.", "The remaining notes are on the crystal's structure and ground state.", "Ho is calculated as trivalent, with its 4f electrons held in the core, so their moment and levels are left out. Its PAW file is pslibrary's, regenerated with an added f projector that was set by agreement with VASP.", "The ground state's values with spin–orbit coupling are our DFT code's without it, plus the changes that VASP finds in r²SCAN, since our DFT code can't add it with our PAW files that hold 4f electrons in the core."], "caution": "Some of these results are doubtful; see the notes after them.", "structure": {"cell": {"a": 3.81, "c": 13.201}, "sites": [["Ho", "4e", 0, 0, 0.3337], ["Sb", "2a", 0, 0, 0], ["O", "4d", 0, 0.5, 0.25]], "relaxed_in": "r²SCAN", "starting_structure": "a calculated one from the Materials Project", "slab": {"atoms": 20, "thickness_A": 13.2, "surface_cell": {"a": 3.81, "b": 7.62, "gamma": 90.0}}}, "values": {"mean_surface_energy_J_per_m2": 1.46, "work_function_eV": [3.98, 5.31], "mean_tensile_surface_stress_averaged_over_directions_N_per_m": -0.8, "outer_atoms_move_out_from_slab_middle_A": [{"Ho": -0.21}, {"Sb": 0.24}]}, "ground_state": {"method": "r²SCAN", "program": "our DFT code", "energy_above_hull_meV_per_atom": 0, "magnetic_order_without_4f_moments": "none"}, "notes_on_the_results": {"notes": ["Relaxing forms new Sb–Sb bonds of 2.88 Å, and doubles the face's cell.", "The final run, on a finer mesh than the relaxation's, leaves forces of up to 0.17 eV/Å, so the moves are rough.", "Another cut of this face gives 1.12 J/m²."]}, "run_times": {"this_property": ["The learned potential PET-OMat, first guess at the structure, which DFT may not use (5 atoms): 7 s on 4 vCPUs (AMD EPYC).", "The learned potential PET-OMat, screening and relaxations of candidate slabs, 3 runs (at most 112 atoms): from 38 s (1 face) to 4.4 min (12 faces) on 16 vCPUs (AMD EPYC), summing to 5.7 min.", "Our DFT code, r²SCAN relaxation in a fixed cell, 4 runs (cell with vacuum): from 20 s (20 atoms, 50 k-points, 6 steps) to 2.0 min (40 atoms, 30 k-points, 7 steps) on 16 vCPUs (AMD EPYC), summing to 4.1 min.", "Our DFT code, r²SCAN single point, 6 runs: from 27 s (20 atoms, 120 k-points, cell with vacuum) to 82 s (40 atoms, 64 k-points, cell with vacuum) on 16 vCPUs (AMD EPYC), summing to 4.4 min.", "Our DFT code, r²SCAN single point (5 atoms, 2,415 k-points): 75 s on 4 vCPUs (AMD EPYC).", "Together these used 3.9 vCPU-hours.", "These runs were for 4 cuts of its faces together."]}}